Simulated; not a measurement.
{"formula": "Hf4SnPN2", "space_group": "P-6m2", "property": "Bader charges", "method": {"name": "r²SCAN, with Bader's analysis of the density", "program": "our DFT code", "known_error": "In our tests on over 100 crystals, our DFT code's and VASP's mean charges of an element differed by 0.01 e in the median, and by about 0.3 e at most, in perchlorates, where our DFT code's match a calculation with all the electrons."}, "notes": ["Sites are numbered by element in the order of the structure's list, and are given only where an element's atoms differ by 0.05 e or more.", "A Bader charge is not an oxidation state: in a salt it's usually smaller, and in an alloy it also counts how the atoms share the space.", "Our own script averages the atoms' charges, and gives any maximum of the density on a bond between two like atoms of a non-metal or metalloid to those atoms.", "Electrons between the atoms, as in an electride, count as an atom's unless the density has a maximum there.", "The values leave out spin–orbit coupling."], "structure": {"cell": {"a": 3.326, "c": 13.05}, "sites": [["Hf", "2g", 0, 0, 0.3652], ["Hf", "2h", "1/3", "2/3", 0.1786], ["Sn", "1a", 0, 0, 0], ["P", "1d", "1/3", "2/3", 0.5], ["N", "2i", "2/3", "1/3", 0.2707]], "relaxed_in": "r²SCAN", "starting_structure": "a calculated one from the Open Quantum Materials Database"}, "values": {"mean_charges_e": {"Hf": 1.68, "Sn": -1.06, "P": -1.65, "N": -2.01}, "charges_of_unlike_sites_e": {"Hf1": 1.81, "Hf2": 1.55}, "mean_basin_volumes_Å3": {"Hf": 13.2, "Sn": 26.9, "P": 20.4, "N": 12.5}}, "ground_state": {"method": "r²SCAN", "program": "our DFT code", "energy_above_hull_meV_per_atom": 111, "magnetic_order": "none"}, "run_times": {"this_property": ["Our DFT code, r²SCAN single point with Bader charges (8 atoms, 900 k-points): 32 s on 4 vCPUs (AMD EPYC)."]}}